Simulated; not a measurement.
{"what": "The passage of one Ga atom through graphene with no defect.", "series": ["Metals through graphene with no defect (the metal changes)", "Ga through openings in graphene (the opening changes)", "Ga through sheets with no defect (the sheet changes)"], "method": "Plane-wave PAW DFT in our DFT code, with a smooth cutoff about 390 eV, Gaussian smearing of 0.05 eV, a dipole correction and a search for lower electronic states at each minimum and top. Structures, and every value that names no other method, are from r²SCAN+rVV10 on a shifted 2×2 k-mesh, at its own lattice constant. The values of HSE06+rVV10, rev-vdW-DF2, RPBE are single points at those structures, and not their own minima or saddles. HSE06's rVV10 has our DFT code's own fitted damping. RPBE has no dispersion. Each value under energies includes the change that r²SCAN+rVV10 gave on a shifted 4×4 k-mesh. The periodic cell is neutral, with one guest, and the sheet free-standing, with no substrate, metal film or field. Energies are static, with no zero-point or thermal terms, and with collinear spin and no spin–orbit coupling.", "search": "The learned potential PET-MAD-S 1.6 proposed the structures: it dropped the atom on up to ten spots of each face (or of one, where they're alike) and put it at 16 random places in the sheet, all within 2.3 Å of the cell's middle, and relaxed 6 ways through, of which 2 had their minima relaxed in DFT. The minima and tops given here were then relaxed in r²SCAN+rVV10, with every atom free and the cell fixed, the tops by a climbing elastic band. The atom was also dropped on any of the usual sites that those lacked in r²SCAN+rVV10 itself. The path is the lowest over all those hops, which may be joined through copies by symmetry. Hops that looked far lower than the highest weren't climbed. No path was tried on which the atom stays behind in place of one of the sheet's, so a lower route may exist.", "lab_check": "The barriers are unchecked, as we found no measured one for a metal's passage through a known opening. Against related measurements, mostly on supported sheets or bulk crystals, r²SCAN+rVV10 missed two of our marks. Taking a top under the free atom's energy plus 0.3 eV as passable, it gave 4 of 5 reported outcomes (3 of them inferred with DFT's help), but not the only one that was blocked, Au at bilayer silica. For K on graphene it gave a binding 46% (0.46 eV) stronger, and a height just over 7% lower, than those on graphite, against marks of 25% and 7%. It met our marks on 6 bond lengths in graphene's holes (1.2% off on average; 4 are EXAFS fits of N-doped carbon powders) and on adatoms' sites and magnetism (5 of 6 right, but not Co's site).", "known_errors": "The search can miss a lower path or minimum. A second one, with other random starts and twice the effort, moved 5 of 58 random cases' barriers by over 0.1 eV: one down by 0.4 eV (53%), and four up by 8 to 14%. Another learned potential led DFT to a barrier over 0.1 eV lower in 2 of 27 (by 4 to 5%), and to such a deeper minimum in 1 of 28 (by 7% of its binding). Cells about twice as large moved 10 barriers by 0.05 eV on average (1.5% of their mean, but 45% of the smallest), and their binding energies by up to 7%, though the cases that depend most on the k-mesh weren't among them. In 4 cases VASP, on the same structures, differed by up to 0.02 eV in the barrier (at most 8%) and up to 0.13 eV in the binding energy (29% of that one).", "definitions": "A minimum counts if the guest has pulled none of the sheet's atoms from its place, or else only where no other was found. A landing is the lowest such one that an atom dropped from that side relaxed into, which can lie within the sheet, or at which the proposed paths stopped at over 0.5 Å from the middle on that side, if the way from there has the same top. A barrier is the path's top over that landing, so it leaves out the energy to get away again afterwards. The binding energy is the free atom's and the empty sheet's, less that of the deepest minimum that counts, which needn't lie on the path. A height is over the sheet's middle plane, as that lies about the atom. The solid metal is α-Ga.", "doubts": ["Some of these results are doubtful; see the notes after them."], "empty_sheet": {"cell": "C72", "unstrained_lattice_constant_A": 2.455, "faces_are_alike": true, "widest_straight_channel_radius_to_the_nuclei_A": 1.42, "buckling_A": 0.02, "cell_moment_muB": {"r²SCAN+rVV10": 0.0, "HSE06+rVV10": 0.0, "rev-vdW-DF2": 0.0, "RPBE": 0.0}, "work_function_of_the_upper_face_eV": 4.26}, "free_atom_moment_muB": {"r²SCAN+rVV10": 1.0, "HSE06+rVV10": 1.0, "rev-vdW-DF2": 1.0, "RPBE": 1.0}, "energies": {"barrier_from_above_eV": {"r²SCAN+rVV10": 9.89, "HSE06+rVV10": 10.5, "rev-vdW-DF2": 9.78, "RPBE": 9.4}, "binding_energy_eV": {"r²SCAN+rVV10": 0.98, "HSE06+rVV10": 1.0, "rev-vdW-DF2": 1.02, "RPBE": 0.48}, "top_over_the_free_atom_eV": {"r²SCAN+rVV10": 8.91, "HSE06+rVV10": 9.5, "rev-vdW-DF2": 8.76, "RPBE": 8.92}, "deepest_minimum_over_the_solid_metal_eV": {"r²SCAN+rVV10": 2.05}, "top_over_the_solid_metal_eV": {"r²SCAN+rVV10": 11.94}}, "agreement": {"barrier_from_above": "The 4 functionals span 1.10 eV (11% of r²SCAN+rVV10's value), and agree on the sign.", "binding_energy": "The 4 functionals span 0.54 eV (55% of r²SCAN+rVV10's value), and agree on the sign.", "top_over_the_free_atom": "The 4 functionals span 0.74 eV (8% of r²SCAN+rVV10's value), and agree on the sign."}, "rates": {"about": "log₁₀ of the passages a second of an atom at the upper landing, by Arrhenius's law with an assumed, and not calculated, attempt frequency of 10¹³ per second. It leaves out getting away on the far side, and the atom's leaving by easier ways.", "at_100_C": {"r²SCAN+rVV10": -120.6, "HSE06+rVV10": -128.8, "rev-vdW-DF2": -119.1, "RPBE": -114.0, "spread_in_decades": 14.9}, "at_400_C": {"r²SCAN+rVV10": -61.0, "HSE06+rVV10": -65.6, "rev-vdW-DF2": -60.2, "RPBE": -57.4, "spread_in_decades": 8.2}}, "landing_from_above": {"height_A": 2.16, "nearest_neighbours_A": {"C": [2.59, 2.59, 2.59, 2.6, 2.6, 2.6]}, "guest_hirshfeld_moment_muB": 0.0, "guest_bader_charge_e": 0.65, "largest_move_of_a_sheet_atom_A": 0.02, "cell_moment_muB": {"r²SCAN+rVV10": 0.0, "HSE06+rVV10": 0.82, "rev-vdW-DF2": 0.0, "RPBE": 0.0}, "about_the_moments": "On so coarse a k-mesh a hybrid can give a sheet with little or no gap a false moment.", "work_function_of_the_upper_face_eV": 3.25}, "top_of_the_path": {"height_A": -1.36, "nearest_neighbours_A": {"C": [1.95, 1.96, 2.01, 2.1]}, "guest_hirshfeld_moment_muB": 0.49, "guest_bader_charge_e": 1.03, "sheet_bonds_opened": ["C–C from 1.42 to 2.78 Å", "C–C from 1.42 to 2.66 Å"], "largest_move_of_a_sheet_atom_A": 2.02, "cell_moment_muB": {"r²SCAN+rVV10": 1.0, "HSE06+rVV10": 1.0, "rev-vdW-DF2": 1.0, "RPBE": 1.0}, "work_function_of_the_upper_face_eV": 4.48, "energy_of_bending_the_sheet_alone_eV": 13.08}, "path": {"about": "From above to below, in r²SCAN+rVV10, without the finer mesh. Energies count from the landing from above, and the images' include the smearing's entropy.", "steps": [{"minimum_eV": 0.0, "height_A": 2.16, "nearest_neighbours_A": {"C": [2.59, 2.59, 2.59, 2.6, 2.6, 2.6]}}, {"hop": "climbed", "top_eV": 9.71, "images_height_A": [2.16, 2.19, 1.67, 0.67, -0.28, -1.36, -2.16, -2.25, -2.16], "images_eV": [0.0, 0.3, 6.46, 8.36, 8.81, 9.72, 3.56, 0.3, 0.0], "images_cell_moment_muB": [0.0, 0.0, 1.0, 1.0, 1.0, 1.0, 0.0, 0.0, 0.0]}, {"minimum_eV": 0.0, "height_A": -2.16, "nearest_neighbours_A": {"C": [2.59, 2.59, 2.59, 2.6, 2.6, 2.6]}}], "higher_paths_tops_eV": [10.62]}, "structures": {"about": "Cartesian positions in Å, from r²SCAN+rVV10, of the guest and of 24 of the sheet's atoms about its way.", "cell": [[14.728, 0.0, 0.0], [-7.364, 12.755, 0.0], [0.0, 0.0, 14.0]], "empty": ["C 0.00 1.42 0.00", "C 1.23 0.71 0.01", "C -1.23 3.54 0.00", "C 0.00 2.83 0.00", "C 2.45 -2.83 0.00", "C 1.23 -0.71 0.01", "C 2.45 -1.42 0.01", "C 2.45 1.42 0.01", "C 3.68 0.71 0.01", "C 1.23 3.54 0.00", "C 2.45 2.83 0.01", "C 3.68 -0.71 0.01", "C -3.68 0.71 0.00", "C -2.45 -2.83 0.00", "C -1.23 -3.54 0.00", "C -3.68 -0.71 0.00", "C -2.45 -1.42 0.00", "C -2.45 1.42 0.00", "C -1.23 0.71 0.00", "C -2.45 2.83 -0.01", "C 0.00 -2.83 0.01", "C 1.23 -3.54 0.00", "C -1.23 -0.71 0.00", "C 0.00 -1.42 0.01"], "landing_from_above": ["Ga 0.00 0.01 2.15", "C 0.00 1.43 -0.01", "C 1.24 0.71 -0.01", "C -1.23 3.55 -0.01", "C 0.00 2.85 -0.01", "C 2.46 -2.84 -0.01", "C 1.24 -0.71 -0.01", "C 2.46 -1.42 -0.01", "C 2.46 1.42 0.01", "C 3.69 0.71 0.01", "C 1.23 3.55 0.00", "C 2.46 2.84 0.01", "C 3.69 -0.71 0.00", "C -3.69 0.71 -0.01", "C -2.46 -2.84 0.00", "C -1.23 -3.55 0.00", "C -3.69 -0.71 0.00", "C -2.46 -1.42 -0.01", "C -2.46 1.42 -0.02", "C -1.24 0.71 -0.02", "C -2.46 2.84 -0.02", "C 0.00 -2.85 -0.01", "C 1.23 -3.55 -0.01", "C -1.24 -0.71 -0.02", "C 0.00 -1.43 -0.02"], "top_of_the_path": ["Ga -0.19 0.14 -2.02", "C 0.29 1.42 -0.63", "C 1.41 0.73 -0.16", "C -1.20 3.49 -0.47", "C 0.09 2.80 -0.41", "C 2.50 -2.84 0.11", "C 1.41 -0.72 -0.24", "C 2.53 -1.43 0.19", "C 2.55 1.43 0.26", "C 3.74 0.71 0.48", "C 1.27 3.53 -0.02", "C 2.50 2.85 0.22", "C 3.73 -0.71 0.46", "C -3.82 0.71 -0.36", "C -2.49 -2.85 -0.45", "C -1.20 -3.49 -0.48", "C -3.83 -0.72 -0.29", "C -2.73 -1.48 -0.79", "C -2.74 1.46 -0.94", "C -2.08 0.60 -1.83", "C -2.49 2.83 -0.57", "C 0.09 -2.78 -0.54", "C 1.27 -3.52 -0.14", "C -2.09 -0.69 -1.70", "C 0.32 -1.40 -0.84"]}, "notes_on_the_results": {"doubts": ["The finer k-mesh moved r²SCAN+rVV10's binding energy from 0.78 to 0.98 eV, so it probably depends on the cell's size too."]}, "run_times": ["relaxation with r²SCAN+rVV10 in our DFT code (2 atoms): 4 s on 8 vCPUs (AMD EPYC).", "starting structures, relaxed by the learned potential PET-MAD-S 1.6 (72 atoms): 62 s on 4 vCPUs (AMD EPYC).", "r²SCAN+rVV10 relaxations in our DFT code, with searches for lower electronic states, 6 runs (72 to 73 atoms): 69 to 223 s each on 16 vCPUs (AMD EPYC).", "a search for resting places and paths, by the learned potential PET-MAD-S 1.6 (73 atoms): 425 s on 8 vCPUs (Intel Xeon).", "r²SCAN+rVV10 climbing elastic band in our DFT code, with a search for lower electronic states at its top, 4 runs (73 atoms): 416 to 1,590 s each on 16 vCPUs (AMD EPYC).", "single points in our DFT code, with searches for lower electronic states, by r²SCAN+rVV10, rev-vdW-DF2, RPBE, 4 runs (1 to 73 atoms): 255 to 453 s each on 16 vCPUs (AMD EPYC).", "HSE06+rVV10 single point in our DFT code, started from r²SCAN+rVV10's, with searches for lower electronic states, 3 runs (1 to 73 atoms): 20 to 47 s each on one H200.", "single points in our DFT code, with searches for lower electronic states, by r²SCAN+rVV10 (72 atoms): 234 s on 16 vCPUs (Intel Xeon).", "HSE06+rVV10 single point in our DFT code, started from r²SCAN+rVV10's, with searches for lower electronic states (72 atoms): 30 s on one H100.", "r²SCAN+rVV10 relaxation of the solid metal in our DFT code (4 atoms): 41 s on 8 vCPUs (Intel Xeon)."]}